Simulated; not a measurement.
{"formula": "TmRu3B2", "space_group": "P6/mmm", "property": "Bader charges", "method": {"name": "r²SCAN, with Bader's analysis of the density", "program": "our DFT code", "known_error": "In our tests on ten compounds of lanthanides with 4f in the core, our DFT code's charge on the lanthanide was 0.03 to 0.08 e higher than VASP's, and no other element's differed by more."}, "notes": ["A Bader charge is not an oxidation state: in a salt it's usually smaller, and in an alloy it also counts how the atoms share the space.", "Our own script averages the atoms' charges, and gives any maximum of the density on a bond between two like atoms of a non-metal or metalloid to those atoms.", "Electrons between the atoms, as in an electride, count as an atom's unless the density has a maximum there.", "The remaining notes are on the crystal's structure and ground state.", "Tm is calculated as trivalent, with its 4f electrons held in the core, so their moment and levels are left out. Its PAW file is pslibrary's, regenerated with an added f projector that was set by agreement with VASP."], "structure": {"cell": {"a": 5.446, "c": 3.01}, "sites": [["Tm", "1a", 0, 0, 0], ["Ru", "3g", 0.5, 0, 0.5], ["B", "2c", "1/3", "2/3", 0]], "relaxed_in": "r²SCAN", "starting_structure": "a measured one from the Crystallography Open Database"}, "values": {"mean_charges_e": {"Tm": 1.62, "Ru": -0.35, "B": -0.29}, "mean_basin_volumes_Å3": {"Tm": 14.2, "Ru": 15.8, "B": 7.9}}, "ground_state": {"method": "r²SCAN", "program": "our DFT code", "energy_above_hull_meV_per_atom": 28, "magnetic_order_without_4f_moments": "none"}, "run_times": {"this_property": ["Our DFT code, r²SCAN single point with Bader charges (6 atoms, 1,296 k-points): 18 s on 4 vCPUs (AMD EPYC)."]}}